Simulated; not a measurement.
{"step": "SiCl2CH3* → CH3* + SiCl2*", "face": "Ti₅Si₃(0001)", "about": "Part of a network of reactions for the thermal atomic layer deposition of Ti5Si3 on itself. The slab was cut from the crystal at rev-vdW-DF2's lattice (a = 7.444, c = 5.105 Å), and is 7.7 Å thick, with its lowest 53% of atoms held and Si and Ti outermost. In rev-vdW-DF2 it had the lowest surface energy of 13 endings of 3 low-index faces that aren't polar, each in its smallest cell, at chemical potentials midway between those of the film's equilibria with its two neighbouring solids. It's a magnet in rev-vdW-DF2, with up to 0.3 μB on an atom, and the learned potentials that proposed its structures take no spin. In rev-vdW-DF2's tests of this slab with Cl, CO and an adatom, a finer k-mesh than the energies' moved an energy of adsorption by up to 0.005 eV (0.2%), and more held layers by 0.08 eV (3.8%), where the percentages are of those energies' mean size. The moments lie in the slab's held underside, and the calculated crystal has none. They vary by a few μB a cell with the method and the k-mesh, at little cost in energy. r²SCAN+rVV10 would make the clean slab a stronger magnet, and 10 meV an atom lower than without spin, but that state isn't used.", "method": "Plane-wave PAW DFT in our DFT code. rev-vdW-DF2 made the structures and vibrations, from starts that learned potentials proposed, and r²SCAN+rVV10, optB88-vdW and RPBE are single points on those structures. optB88-vdW is close kin to rev-vdW-DF2, so their agreement shows little, and RPBE has no dispersion, so it binds large fragments too weakly. A star marks what is adsorbed. Each fragment is alone in its cell on a clean face, where a film that grows is crowded and rough. Energies are electronic, with no zero-point energy unless they say so. The slab is Ti54Si36, with its lowest 48 atoms held, in a cell of 1.44 nm² by 25 Å, with a dipole correction. Its k-mesh is 2×2 shifted for structures and 3×3 shifted for energies, which are extrapolated from a Gaussian smearing of 0.2 eV. Each energy had a search for lower electronic states. rev-vdW-DF2's also tested for a magnet, and the other methods have spin only where it found one. Wavenumbers are with the slab held still, so by the reduced mass the stretch of a bond to one of its atoms is too low, by up to about half where that atom is much the lighter. Reactants and products are each at their lowest found, and apart, from runs that aren't among those timed here. Atoms count as bonded within 1.22 times the sum of their covalent radii plus 0.1 Å, and hollows of different stacking aren't told apart.", "search": "The learned potential PET-MAD began 18 scans and 40 guesses with the bonds half made, and refined the lowest, which it also tried at 24 other places. Another learned potential climbed from 32 copies of the lowest tops. DFT tried 2 of the lowest paths, and a lower one may exist. Moves between sites and conformers are taken to be faster than the step. One calculator jumped between all these structures, which is the likely cause of any warning on its trajectory's energy.", "known_errors": ["Against 15 barriers of small molecules on Ru, Rh, Ir and NiAl, derived from measurements (three are those of functionals that match molecular beams, one of them RPBE), the mean absolute error was 0.41 eV (46% of the mean size) in rev-vdW-DF2, 0.50 (55%) in r²SCAN+rVV10, 0.35 (39%) in optB88-vdW and 0.16 (18%) in RPBE. On average rev-vdW-DF2 put the 7 from the gas 0.56 eV (77%) too low, the 5 splittings on the surface 0.29 eV (31%) too low and the 3 recombinations 0.28 eV (22%) too high. In rev-vdW-DF2, 29 differences between them of over 0.2 eV (0.87 on average) were 58% off, and 86% had the right sign. So rev-vdW-DF2 missed our pass mark (0.2 eV and 25%, with differences under 50% off and 85% right in sign). RPBE met it. Trends between faces are barely tested. No measured case had a halogen, a precursor or a large ligand, or was on Mo or a silicide.", "A random 162 steps were searched again on PET-MAD alone, about three times as hard and from another seed. In rev-vdW-DF2 its top was over 0.1 eV lower (about 14% of a typical barrier) in 24, and that much higher in 11. Only 10 of the lower ones were converged saddles that lead to the products, and those were at most 0.5 eV lower.", "As a test of the program alone, VASP made r²SCAN+rVV10 single points on the same structures for 1099 steps of smaller fragments without spin. Its barriers differed from our DFT code's by a mean 0.004 eV (0.6% of their mean size), and by at most 0.03."], "outcome": "The top is a saddle that was converged on DFT's forces, with a negative curvature along its mode. DFT relaxations from its two sides gave the structures before and after it. Those could stop at 0.05 eV/Å, so either may be a shelf and no true minimum.", "top_above_the_reactants_eV": {"rev-vdW-DF2": 1.71, "r²SCAN+rVV10": 1.92, "optB88-vdW": 1.68, "RPBE": 1.73, "range": "0.24 eV, 14% of their mean size (0.24 eV without RPBE)"}, "reaction_energy_eV": {"rev-vdW-DF2": -0.53, "r²SCAN+rVV10": -0.47, "optB88-vdW": -0.51, "RPBE": -0.3, "range": "0.23 eV, 51% of their mean size (0.06 eV without RPBE)", "signs": "agree"}, "rates": {"about": "By transition-state theory, at kT/h over the highest in free energy of the top and the two sides, with no tunnelling, diffusion or count of equivalent paths. Where two fragments meet, a constant is per site, and is to be multiplied by both coverages. The adsorbate's atoms vibrate harmonically on a rigid slab, with imaginary modes and those under 50 cm⁻¹ raised to that, which understates the entropy of what is loosely bound.", "°C": [200, 300, 400], "forward": {"rev-vdW-DF2_zero_point_change_to_the_top_eV": -0.07, "rev-vdW-DF2_prefactor_over_the_top_at_300_°C_per_s": "3.5e+13", "log10_rate_constant_per_s": {"rev-vdW-DF2": [-4.0, -0.8, 1.4], "r²SCAN+rVV10": [-6.2, -2.7, -0.2], "optB88-vdW": [-3.6, -0.5, 1.6], "RPBE": [-4.2, -1.0, 1.2], "range": [2.6, 2.2, 1.8], "range_without_RPBE": [2.6, 2.2, 1.8]}}, "backward": {"rev-vdW-DF2_zero_point_change_to_the_top_eV": -0.03, "rev-vdW-DF2_prefactor_over_the_top_at_300_°C_per_s": "1.2e+14", "log10_rate_constant_per_s": {"rev-vdW-DF2": [-9.7, -5.4, -2.5], "r²SCAN+rVV10": [-11.2, -6.8, -3.6], "optB88-vdW": [-9.0, -4.9, -2.0], "RPBE": [-7.4, -3.5, -0.9], "range": [3.8, 3.3, 2.7], "range_without_RPBE": [2.2, 1.9, 1.6]}}}, "in_rev-vdW-DF2": {"apart": {"SiCl2CH3*": "Si to 3 Ti; Cl to 1 Ti (×2)", "CH3*": "C to 3 Ti", "SiCl2*": "Cl to 1 Ti (×2); Si to 3 Ti"}, "along_the_path": {"before": {"eV_against_the_top_on_the_structures_mesh": -1.72, "parting_C1–Si5_Å": 1.9, "bonded": "Si to 3 Ti; Cl to 1 Ti (×2)"}, "top": {"eV_against_the_top_on_the_structures_mesh": 0.0, "parting_C1–Si5_Å": 2.86, "bonded": "C to 1 Ti; Si to 3 Ti; Cl to 1 Ti (×2)"}, "after": {"eV_against_the_top_on_the_structures_mesh": -0.4, "parting_C1–Si5_Å": 3.44, "bonded": "C to 1 Si and 1 Ti; Si to 3 Ti; Cl to 1 Ti (×2)"}}, "at_the_top": {"bonds_to_the_slab_Å": {"C1–Ti(s)": [2.3], "Si5–Ti(s)": [2.42, 2.58, 2.59], "Cl6–Ti(s)": [2.62], "Cl7–Ti(s)": [2.62]}, "own_bonds_Å": {"C1–H2": 1.1, "C1–H3": 1.11, "C1–H4": 1.1, "Si5–Cl6": 2.18, "Si5–Cl7": 2.19}, "bader_charge_e": -1.27, "bader_charges_e": {"C1": -0.4, "H2": -0.01, "H3": -0.03, "H4": -0.01, "Si5": 0.61, "Cl6": -0.71, "Cl7": -0.71}, "work_function_eV": {"clean": 4.54, "with_it": 4.76}, "d_band_centre_of_the_bonded_atoms_when_clean_eV": 0.95, "moment_of_the_cell_μB": {"clean": 2.07, "with_it": 0.94}, "largest_move_of_a_slab_atom_Å": 0.36, "wavenumbers_cm-1": "185i 48 86 93 103 106 150 172 190 231 336 390 409 560 595 1127 1367 1388 2853 2943 2991", "structure_Å": "C1 0.00 0.00 2.26; H2 0.28 -0.95 2.75; H3 0.90 0.65 2.29; H4 -0.75 0.50 2.89; Si5 -2.40 -1.40 1.59; Cl6 -4.16 -0.48 2.50; Cl7 -2.50 -3.39 2.50; Ti(s) -0.73 -0.43 0.13; Ti(s) -2.51 -3.34 -0.12; Ti(s) -4.13 -0.52 -0.12"}}, "doubts": ["Some of these results are doubtful; see the notes after them."], "notes_on_the_results": {"doubts": ["SiCl2CH3* has no spin in r²SCAN+rVV10, which would make the slab a stronger magnet. Its energy includes rev-vdW-DF2's change with spin less the clean slab's, of -0.01 eV.", "SiCl2CH3* had the program's warning on its electronic state: unconfirmed state.", "CH3* has no spin in r²SCAN+rVV10, which would make the slab a stronger magnet. Its energy includes rev-vdW-DF2's change with spin less the clean slab's, of -0.03 eV.", "CH3* had the program's warning on its electronic state: unconfirmed state.", "SiCl2* has no spin in r²SCAN+rVV10, which would make the slab a stronger magnet. Its energy includes rev-vdW-DF2's change with spin less the clean slab's, of -0.01 eV.", "SiCl2* had the program's warning on its electronic state: unconfirmed state.", "The top has no spin in r²SCAN+rVV10, which would make the slab a stronger magnet. Its energy includes rev-vdW-DF2's change with spin less the clean slab's, of 0.00 eV.", "The top had the program's warning on its electronic state: unconfirmed state."]}, "run_times": ["a search for a fragment's poses with the learned potential PET-MAD (97 atoms): 605 s on 16 vCPUs (AMD EPYC).", "a search for a step's saddles with the learned potential PET-MAD (97 atoms): 2,967 s on 16 vCPUs (Intel Xeon).", "rev-vdW-DF2 search for a saddle and its ends in our DFT code, with the learned potential PET-MAD choosing the steps (97 atoms): 2,454 s on 16 vCPUs (AMD EPYC).", "rev-vdW-DF2 relaxation of a slab in our DFT code (90 atoms): 360 s on 16 vCPUs (AMD EPYC).", "rev-vdW-DF2 single point on a slab in our DFT code, with a search for lower electronic states, 5 runs (90 to 97 atoms): 38 to 9,352 s each on 16 vCPUs (AMD EPYC, Intel Xeon).", "r²SCAN+rVV10 single point on a slab in our DFT code, with a search for lower electronic states, 2 runs (90 to 97 atoms): 334 to 651 s each on 16 vCPUs (Intel Xeon).", "optB88-vdW single point on a slab in our DFT code, with a search for lower electronic states, 2 runs (90 to 97 atoms): 889 to 2,681 s each on 16 vCPUs (AMD EPYC, Intel Xeon).", "RPBE single point on a slab in our DFT code, with a search for lower electronic states, 2 runs (90 to 97 atoms): 1,175 to 1,386 s each on 16 vCPUs (AMD EPYC, Intel Xeon).", "searches for saddles and their ends with a learned potential, and not DFT (97 atoms): 35 s on one shared H100.", "rev-vdW-DF2 force constants of an adsorbate by finite differences in our DFT code, 2 runs (97 atoms): 920 to 1,706 s each on 16 vCPUs (AMD EPYC, Intel Xeon)."]}